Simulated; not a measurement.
{"material": "CuZn(110) on TaN-ended TaN(11−21) (ε-TaN structure)", "family": "metal films on conducting carbides and nitrides", "design": {"metal": "CuZn(110)", "substrate": "epsilon-TaN(11-21):TaN"}, "interface": "CuZn(110) on TaN-ended TaN(11−21) (ε-TaN structure)", "metal_structure": "caesium chloride", "model": "A clean film on a clean face, at 0 K. It is strained to a common cell with at least six of its atoms to a layer, and never to a smaller one or a multiple of that, even where the two lattices match, so it usually meets the face at many different sites. The work of adhesion is the work to part them, or twice the metal's surface energy if that is less. The contact angle follows from it by the Young–Dupré equation.", "method": "r²SCAN+rVV10 with PAW at 450 eV, in the DFT code. The learned potential PET-MAD searched for the face's reconstruction and the film's placing, and DFT relaxed the lowest that it found, with the ceramic's lower half held and the film's outer layers rigid. There is no dipole correction. Each material's crystal and surface energy, and an insulator's band edges, were calculated once beforehand, and aren't among this design's timed runs.", "check_against_measurements": {"summary": "The work of adhesion was compared with published wetting, mostly read at second hand (Samsonov 1980, Xiao 1996, Nicholas 1998, Frage 2002, and others). Nearly all is of liquid drops, whose works were divided by 0.78, the median ratio of the liquids' measured tensions to the calculated surface energies. Only six pairs on these crystals were scored, too few for a verdict. Changes between Ag, Cu, Co and Ni on TiN were 0.89 J/m² off, against 1.68 for predicting none. The one change of substrate was 2.7 J/m² off, against a single doubtful angle for Co on ZrN, so the least change is supported only for a change of metal. On TiN and TiC, Ag, Cu, Co and Sn came out 0.5 to 1.2 J/m² too high. Pairs that reacted in the laboratory or were disputed were left out, though some are allowed here, such as Co on TiC. The angle was not scored, and the height is unchecked. Those six are all on the rock salt structure. Two that were found later, Cu on Mo₂C and Ag on Ti₂SnC, were missed by 0.1 and 0.2 J/m². The second was calculated to wet fully, so its value is just twice silver's surface energy. The other structures are unchecked, as are films of Sb, Bi and compounds.", "properties": {"work of adhesion": {"bar": "missed, with an error in a change of 1.30 J/m² where at most 0.45 was allowed, on 4 independent changes where 8 were needed", "least_change_taken_as_resolved": "1.5 J/m²"}}}, "warnings": ["This face's ending names its highest atoms, or an ionic crystal's highest cation, which needn't make up its whole outer plane.", "The film is perfectly ordered, and none of its elements is let gather at a face. Its contact angle is only formal."], "work_of_adhesion_J_per_m2": 2.47, "work_to_part_J_per_m2": 2.47, "work_to_part_before_sides_relax_J_per_m2": 2.83, "work_to_part_by_PET_MAD_J_per_m2": 2.01, "given_back_as_sides_relax_J_per_m2": {"film": 0.12, "ceramic": 0.24}, "contact_angle_degrees": 58, "metal_surface_energy_J_per_m2": 1.61, "ceramic_surface_energy_mean_of_both_faces_J_per_m2": 3.29, "first_layer_above_highest_ceramic_atom_angstrom": 2.18, "first_layer_to_nearest_ceramic_atom": {"Cu–Ta": {"least_angstrom": 2.57, "mean_angstrom": 2.81, "film_atoms": 6, "film_atoms_near_the_least": 5, "near_means_within_angstrom": 0.35}, "Cu–N": {"least_angstrom": 3.12, "mean_angstrom": 3.32, "film_atoms": 6, "film_atoms_near_the_least": 4, "near_means_within_angstrom": 0.35}, "Zn–Ta": {"least_angstrom": 2.83, "mean_angstrom": 2.94, "film_atoms": 6, "film_atoms_near_the_least": 6, "near_means_within_angstrom": 0.35}, "Zn–N": {"least_angstrom": 2.21, "mean_angstrom": 2.46, "film_atoms": 6, "film_atoms_near_the_least": 3, "near_means_within_angstrom": 0.35}}, "in_the_top_angstrom_of_a_cell_of_the_bare_face": "3 N and 3 Ta", "area_angstrom2": 70.0, "film_principal_strains": [0.0308, -0.0525], "angle_as_laid_between_film_shortest_in_plane_bond_and_face_shortest_repeat_degrees": 11.5, "k_mesh": [3, 3, 1], "crystals": ["TaN is indexed in P-62m, with a = 5.189 Å, c = 2.904 Å, as DFT relaxed it. It started from the Crystallography Open Database's entry 2106407, which PET-MAD relaxed first.", "CuZn is indexed in Pm-3m, with a = 2.906 Å, as DFT relaxed it. It started from the Crystallography Open Database's entry 9008814, which PET-MAD relaxed first."], "structure_relaxed_by_PET_MAD": {"cell_angstrom": [[5.101, 5.886, 0.0], [-6.792, 5.886, 0.0], [0.0, 0.0, 28.437]], "elements": ["Ta", "Ta", "N", "N", "N", "N", "N", "N", "Ta", "Ta", "Ta", "Ta", "Ta", "Ta", "N", "N", "N", "N", "N", "N", "Ta", "Ta", "Ta", "Ta", "Ta", "Ta", "N", "N", "N", "N", "N", "N", "Ta", "Ta", "Ta", "Ta", "Ta", "Ta", "N", "N", "N", "N", "N", "N", "Ta", "Ta", "Ta", "Ta", "Ta", "Ta", "N", "N", "N", "N", "N", "N", "Ta", "Ta", "Ta", "Ta", "Zn", "Zn", "Zn", "Zn", "Zn", "Zn", "Cu", "Cu", "Cu", "Cu", "Cu", "Cu", "Zn", "Zn", "Zn", "Zn", "Zn", "Zn", "Cu", "Cu", "Cu", "Cu", "Cu", "Cu", "Zn", "Zn", "Zn", "Zn", "Zn", "Zn", "Cu", "Cu", "Cu", "Cu", "Cu", "Cu", "Zn", "Zn", "Zn", "Zn", "Zn", "Zn", "Cu", "Cu", "Cu", "Cu", "Cu", "Cu"], "positions_angstrom": [[-2.614, 10.348, 6.257], [-1.768, 4.462, 6.257], [1.261, 1.68, 6.33], [0.416, 7.566, 6.33], [-1.729, 2.735, 5.5], [-2.574, 8.621, 5.5], [-3.124, 5.948, 6.574], [2.823, 5.948, 6.574], [-1.584, 7.543, 6.729], [-0.738, 1.657, 6.729], [0.792, 5.702, 6.825], [-5.154, 5.702, 6.825], [2.24, 2.652, 7.735], [1.394, 8.538, 7.735], [-1.734, 11.696, 8.11], [-0.888, 5.81, 8.11], [-2.775, 7.854, 8.535], [-1.929, 1.968, 8.535], [1.384, 4.321, 8.486], [-4.562, 4.321, 8.486], [-1.524, 9.669, 8.735], [-0.678, 3.783, 8.735], [3.004, 5.746, 8.731], [-2.943, 5.746, 8.731], [0.846, 0.976, 9.685], [0.0, 6.862, 9.685], [3.657, 4.226, 10.147], [-2.282, 4.234, 10.154], [-4.193, 6.244, 10.457], [1.766, 6.242, 10.442], [-0.007, 2.61, 10.467], [-0.857, 8.508, 10.448], [1.581, 4.074, 10.668], [-4.367, 4.091, 10.666], [-2.981, 8.024, 10.672], [-2.117, 2.138, 10.672], [-2.273, 11.102, 11.694], [-1.409, 5.234, 11.698], [-4.526, 8.497, 12.157], [1.428, 8.507, 12.118], [0.387, 4.545, 12.356], [-0.471, 10.455, 12.377], [-2.347, 6.907, 12.359], [3.629, 6.904, 12.383], [0.158, 2.418, 12.633], [-0.691, 8.305, 12.584], [-4.414, 6.378, 12.632], [1.531, 6.383, 12.588], [-3.63, 9.541, 13.691], [-2.79, 3.633, 13.666], [0.753, 0.86, 14.042], [-0.104, 6.743, 13.872], [-1.826, 8.792, 14.319], [-1.023, 2.942, 14.346], [2.169, 5.339, 14.336], [-3.728, 5.278, 14.34], [0.129, 4.734, 14.466], [-0.749, 10.568, 14.518], [-2.117, 6.68, 14.467], [3.778, 6.652, 14.521], [-1.034, 3.164, 16.524], [1.573, 6.161, 16.558], [-3.443, 5.226, 16.509], [-0.837, 8.256, 16.569], [-5.579, 7.216, 16.11], [-3.008, 10.173, 16.61], [1.374, 3.678, 16.835], [-1.127, 0.792, 17.085], [-0.952, 5.71, 16.796], [-3.501, 2.732, 16.686], [-3.26, 7.676, 16.861], [-5.763, 4.806, 17.085], [0.204, 4.725, 18.834], [-2.379, 1.838, 18.879], [-2.052, 6.694, 18.853], [-4.555, 3.709, 18.88], [-4.31, 8.665, 18.876], [-6.872, 5.708, 19.016], [0.084, 2.266, 18.741], [2.612, 5.23, 18.768], [-2.199, 4.256, 18.598], [0.347, 7.164, 18.651], [-4.468, 6.208, 18.751], [-1.904, 9.146, 18.772], [-1.058, 3.265, 20.882], [1.492, 6.208, 20.882], [-3.322, 5.227, 20.882], [-0.772, 8.171, 20.882], [-5.586, 7.19, 20.882], [-3.036, 10.132, 20.882], [1.349, 3.756, 20.882], [-1.201, 0.813, 20.882], [-0.915, 5.718, 20.882], [-3.465, 2.775, 20.882], [-3.179, 7.68, 20.882], [-5.729, 4.737, 20.882], [0.217, 4.737, 22.937], [-2.333, 1.794, 22.937], [-2.047, 6.699, 22.937], [-4.597, 3.756, 22.937], [-4.311, 8.661, 22.937], [-6.861, 5.718, 22.937], [0.074, 2.284, 22.937], [2.624, 5.227, 22.937], [-2.19, 4.246, 22.937], [0.36, 7.189, 22.937], [-4.454, 6.208, 22.937], [-1.904, 9.151, 22.937]]}, "structure_relaxed_by_DFT": {"cell_angstrom": [[5.101, 5.886, 0.0], [-6.792, 5.886, 0.0], [0.0, 0.0, 28.437]], "elements": ["Ta", "Ta", "N", "N", "N", "N", "N", "N", "Ta", "Ta", "Ta", "Ta", "Ta", "Ta", "N", "N", "N", "N", "N", "N", "Ta", "Ta", "Ta", "Ta", "Ta", "Ta", "N", "N", "N", "N", "N", "N", "Ta", "Ta", "Ta", "Ta", "Ta", "Ta", "N", "N", "N", "N", "N", "N", "Ta", "Ta", "Ta", "Ta", "Ta", "Ta", "N", "N", "N", "N", "N", "N", "Ta", "Ta", "Ta", "Ta", "Zn", "Zn", "Zn", "Zn", "Zn", "Zn", "Cu", "Cu", "Cu", "Cu", "Cu", "Cu", "Zn", "Zn", "Zn", "Zn", "Zn", "Zn", "Cu", "Cu", "Cu", "Cu", "Cu", "Cu", "Zn", "Zn", "Zn", "Zn", "Zn", "Zn", "Cu", "Cu", "Cu", "Cu", "Cu", "Cu", "Zn", "Zn", "Zn", "Zn", "Zn", "Zn", "Cu", "Cu", "Cu", "Cu", "Cu", "Cu"], "positions_angstrom": [[-2.614, 10.348, 6.257], [-1.768, 4.462, 6.257], [1.261, 1.68, 6.33], [0.416, 7.566, 6.33], [-1.729, 2.735, 5.5], [-2.574, 8.621, 5.5], [-3.124, 5.948, 6.574], [2.823, 5.948, 6.574], [-1.584, 7.543, 6.729], [-0.738, 1.657, 6.729], [0.792, 5.702, 6.825], [-5.154, 5.702, 6.825], [2.24, 2.652, 7.735], [1.394, 8.538, 7.735], [-1.734, 11.696, 8.11], [-0.888, 5.81, 8.11], [-2.775, 7.854, 8.535], [-1.929, 1.968, 8.535], [1.384, 4.321, 8.486], [-4.562, 4.321, 8.486], [-1.524, 9.669, 8.735], [-0.678, 3.783, 8.735], [3.004, 5.746, 8.731], [-2.943, 5.746, 8.731], [0.846, 0.976, 9.685], [0.0, 6.862, 9.685], [3.651, 4.217, 10.12], [-2.292, 4.221, 10.114], [-4.184, 6.234, 10.458], [1.773, 6.23, 10.442], [-0.016, 2.617, 10.474], [-0.868, 8.512, 10.456], [1.576, 4.069, 10.662], [-4.37, 4.084, 10.657], [-2.987, 8.015, 10.668], [-2.126, 2.131, 10.663], [-2.259, 11.111, 11.658], [-1.407, 5.229, 11.647], [-4.541, 8.473, 12.137], [1.411, 8.48, 12.092], [0.383, 4.554, 12.344], [-0.459, 10.456, 12.357], [-2.331, 6.905, 12.345], [3.633, 6.916, 12.359], [0.148, 2.424, 12.624], [-0.701, 8.313, 12.576], [-4.405, 6.366, 12.621], [1.544, 6.371, 12.575], [-3.632, 9.528, 13.66], [-2.793, 3.627, 13.624], [0.762, 0.87, 14.01], [-0.088, 6.756, 13.838], [-1.812, 8.813, 14.278], [-0.999, 2.98, 14.304], [2.194, 5.346, 14.278], [-3.694, 5.307, 14.298], [0.15, 4.773, 14.464], [-0.736, 10.581, 14.503], [-2.084, 6.703, 14.464], [3.79, 6.664, 14.504], [-1.019, 3.196, 16.504], [1.549, 6.198, 16.615], [-3.43, 5.255, 16.497], [-0.798, 8.262, 16.611], [-5.578, 7.225, 16.123], [-2.989, 10.21, 16.586], [1.405, 3.694, 16.809], [-1.141, 0.832, 17.066], [-0.958, 5.727, 16.771], [-3.466, 2.766, 16.728], [-3.257, 7.728, 16.828], [-5.747, 4.826, 17.068], [0.209, 4.732, 18.818], [-2.375, 1.855, 18.879], [-2.067, 6.709, 18.834], [-4.552, 3.736, 18.872], [-4.3, 8.695, 18.867], [-6.878, 5.722, 18.987], [0.105, 2.276, 18.709], [2.609, 5.251, 18.745], [-2.189, 4.272, 18.593], [0.34, 7.183, 18.677], [-4.482, 6.25, 18.715], [-1.9, 9.16, 18.745], [-1.06, 3.282, 20.851], [1.49, 6.225, 20.851], [-3.324, 5.244, 20.851], [-0.774, 8.187, 20.851], [-5.588, 7.206, 20.851], [-3.038, 10.149, 20.851], [1.347, 3.772, 20.851], [-1.203, 0.829, 20.851], [-0.917, 5.734, 20.851], [-3.467, 2.791, 20.851], [-3.181, 7.696, 20.851], [-5.731, 4.753, 20.851], [0.215, 4.753, 22.906], [-2.335, 1.81, 22.906], [-2.049, 6.715, 22.906], [-4.599, 3.772, 22.906], [-4.313, 8.677, 22.906], [-6.863, 5.734, 22.906], [0.072, 2.301, 22.906], [2.622, 5.244, 22.906], [-2.192, 4.263, 22.906], [0.358, 7.206, 22.906], [-4.456, 6.225, 22.906], [-1.906, 9.168, 22.906]]}, "run_times": ["search of a film's placings with PET-MAD (108 atoms): 103 s on 16 vCPUs (AMD EPYC).", "r²SCAN+rVV10 relaxation of a slab, 5 runs (48 to 108 atoms): 25 to 1,166 s each on 16 vCPUs (AMD EPYC, Intel Xeon)."]}